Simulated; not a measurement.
{"formula": "Y5Ru2", "space_group": "C2/c", "property": "vacancy", "of": {"defect": "Ru vacancy", "charge": 0}, "method": {"name": "r²SCAN supercell, relaxed in a fixed cell", "program": "dft", "known_error": "In 25 pure metals the vacancy's energy was 0.3 eV from the measured one on average and up to 1.1 eV off; no alloy or metallic compound was checked, and of magnetic compounds only two oxides, whose O vacancies were 0.3 and 0.9 eV too high."}, "notes": ["It is in a supercell of 56 atoms that repeats every 9.7 Å.", "In the compound the chemical potential of Ru is at most its element's, and wherever it is lower, the vacancy costs less by as much."], "structure": {"cell": {"a": 15.847, "b": 6.387, "c": 7.271, "beta": 97.19}, "sites": [["Y", "4e", 0, 0.0766, 0.25], ["Y", "8f", 0.0935, 0.3905, 0.9114], ["Y", "8f", 0.2156, 0.0759, 0.3154], ["Ru", "8f", 0.1113, 0.2164, 0.5767]], "relaxed_in": "r²SCAN", "starting_structure": "a calculated one from the Materials Project"}, "values": {"formation_energy_with_its_atom_put_in_its_element_eV": 1.49, "the_same_with_no_atom_moved_eV": 1.7, "element_as": "hcp Ru (space group P6_3/mmc)", "change_of_net_moment_muB": 0.0}, "ground_state": {"method": "r²SCAN", "program": "dft", "energy_above_hull_meV_per_atom": 0, "magnetic_order": "none"}, "notes_on_the_results": {"notes": ["Relaxing moves the nearest atoms: 7 Y by between 0.03 Å inwards and 0.11 Å outwards.", "A learned potential (PET-OMat) gave DFT its first guess, and found no other low minimum by pushing the atoms around this vacancy."]}, "run_times": {"this_property": ["The learned potential PET-OMat, relaxations of a supercell with a vacancy (55 atoms, 1 defect position): 32 s on 16 vCPUs (AMD EPYC).", "r²SCAN relaxation in a fixed cell, 2 runs (16 k-points): 77 s (56 atoms, 4 steps) and 95 s (55 atoms, 5 steps) on 16 vCPUs (AMD EPYC).", "r²SCAN single point, 5 runs: from 53 s (55 atoms, 16 k-points) to 4.5 min (55 atoms, 108 k-points) on 16 vCPUs (AMD EPYC), summing to 13 min.", "r²SCAN single point (14 atoms, 64 k-points): 41 s on 4 vCPUs (AMD EPYC).", "Together these used 4.4 vCPU-hours.", "Its runs, timed or not, include those on the perfect crystal, but not any shared ones behind its element's energy."]}}